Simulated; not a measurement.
{"formula": "BiCu2AlSe4", "space_group": "I-42m", "property": "piezoelectric response", "method": {"name": "r²SCAN+rVV10, from the Berry phases and stresses of strained cells, the Born charges and the vibrations at Γ, at 0 K, with the response to a field in r²SCAN", "program": "dft", "known_error": "In our tests of r²SCAN on three crystals like wurtzite, d₃₃ was 2 to 20% from the measured one, and a soft crystal's coefficients, or those whose electrons' and atoms' parts largely cancel, can be much further off."}, "notes": ["The coefficients are the independent ones of one domain, in Voigt's notation, with x along a and y in the plane of a and b. e is for a held strain, and d for a free crystal. Both change sign in the inverted crystal.", "The remaining notes are on the crystal's structure and ground state.", "The ground state's two gaps alone don't show whether spin–orbit coupling has inverted the bands.", "r²SCAN+rVV10 puts Cu's and Ag's filled d levels too high, so such a compound's gap is typically 0.6 to 1.1 eV too narrow, and can close.", "With spin–orbit coupling a gap in r²SCAN+rVV10 is usually too narrow, unless the bands are inverted, so it needn't be nearer the real one than the gap without."], "caution": "Some of these results are doubtful; see the notes after them.", "values": {"largest_longitudinal_e_C_per_m2": 0.71, "largest_longitudinal_d_pC_per_N": null, "largest_shear_d_pC_per_N": null, "size_of_hydrostatic_d_pC_per_N": 0.0, "largest_longitudinal_g_mV_m_per_N": null, "largest_thickness_coupling_k2_percent": 5.6, "largest_shear_thickness_coupling_k2_percent": null, "largest_clamped_film_e31f_C_per_m2": 1.6, "largest_harvesting_figure_GPa": null, "e_C_per_m2": {"e14": 0.83, "e36": 0.2}, "d_pC_per_N": null, "elastic_constants_GPa": {"C11": 83.1, "C12": 64.3, "C13": 55.1, "C33": 73.1, "C44": 3.0, "C66": 5.6}}, "structure": {"cell": {"a": 5.896, "c": 11.106}, "sites": [["Bi", "2a", 0, 0, 0], ["Cu", "4d", 0, 0.5, 0.25], ["Al", "2b", 0, 0, 0.5], ["Se", "8i", 0.2176, 0.2176, 0.359]], "relaxed_in": "r²SCAN+rVV10", "starting_structure": "a calculated one from the Alexandria database"}, "ground_state": {"method": "r²SCAN+rVV10", "program": "dft", "energy_above_hull_meV_per_atom": 87, "magnetic_order": "none"}, "notes_on_the_results": {"notes": ["Strain coefficients, for a free crystal, as calculated but too unsure to count: d₁₄ = 279 and d₃₆ = 35.1 pC/N.", "The longitudinal e is largest in size along (x, y, z) = (0.58, 0.58, 0.58), at +0.71 C/m². Of that, +1.03 comes from the electrons with the atoms held, and −0.32 from the atoms' shifts, to which the vibration at 142 cm⁻¹ (56% Se and 39% Bi, by kinetic energy) gives −0.19.", "A plate's most nearly longitudinal thickness vibration has a coupling k² of up to 5.6%, with the plate's normal along (x, y, z) = (0.55, 0.55, 0.63). Along it, the static permittivity with the cell held is 13.3, and the stiffness against stretching is 70 GPa. A shear thickness vibration's k² is too unsure to count as a result, since a small error in the forces would change it by more than a quarter.", "In a film that its substrate holds in the plane, the transverse coefficient e₃₁,f, which is the charge on its faces for a stretch in the plane, is up to 1.60 C/m² in size, with the film's normal along (x, y, z) = (0.67, 0.67, 0.32). With that normal, e₃₁,f is −1.60 C/m² for a stretch along (x, y, z) = (−0.23, −0.23, 0.95), against −0.54 for one across that. Of the −1.60, −1.88 comes from the electrons with the atoms held, and +0.28 from the atoms' shifts, to which the vibration at 142 cm⁻¹ (56% Se and 39% Bi, by kinetic energy) gives +0.46. Its square over the permittivity is too unsure to count as a result, since a small error in the forces would change that by more than a quarter.", "The strain coefficients d are too unsure to count one by one, since together they would change by more than a quarter with C₁₁, C₂₂, … C₆₆ each 1 GPa stiffer and the vibrations stiffer by their likely error. Most of that change comes from the vibrations, the lowest of which is at 32 cm⁻¹. So stiffened, the largest longitudinal d would be 54.6 pC/N, a plate's largest voltage coefficient g would be 306 mV m/N and the largest shear coefficient would be 127 pC/N. The crystal isn't polar, so an equal pressure on all sides gives no polarisation.", "Those oversensitive figures came out as follows: the shear k² 62.9%, e₃₁,f²/ε 14.2 GPa, the largest longitudinal d 114.0 pC/N, a plate's largest g 451.6 mV m/N and the largest shear coefficient 278.6 pC/N.", "Spin–orbit coupling more than halves the gap in r²SCAN+rVV10, so these values, which leave it out, may be far off."]}, "run_times": {"this_property": ["r²SCAN+rVV10 finite-difference Γ-point phonons with their ground state (8 atoms, 200 k-points): 48 s on 16 vCPUs (AMD EPYC).", "r²SCAN DFPT permittivity and Born charges with their ground state (8 atoms, 200 k-points, further k-points of its own for the field's response): 19 s on 16 vCPUs (AMD EPYC).", "r²SCAN+rVV10 single point with Berry-phase polarisation (8 atoms, 8×8×8 k-mesh): 18 s on 4 vCPUs (AMD EPYC).", "r²SCAN+rVV10 single point with Berry-phase polarisation, 4 runs (8 atoms, 8×8×8 k-mesh): 9 to 24 s each on 16 vCPUs (AMD EPYC), summing to 63 s.", "Together these used 36 vCPU-minutes."]}}